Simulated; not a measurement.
{"formula": "Ca5Si4", "space_group": "C2/m", "property": "relaxed structure and formation energy", "method": {"name": "r²SCAN", "program": "dft", "known_error": "On alloys and other crystals with few anions or none in our tests, it missed measured formation enthalpies by 0.05 eV per atom and volumes by 1.5% on average. Its competing phases and elements may have used any of our builds. Put on one zero, their energies agreed within 0.13 meV per atom in nine of ten, but about one magnetic run in fifty ended in another state."}, "notes": ["A learned potential took the relaxation's first steps, and DFT finished it. No distortion of lower symmetry was looked for, except any that an order of spins or orbitals brings, so the crystal may be unstable against one.", "The hull is built from a list of measured and predicted phases of these elements, in the same method. Most of those were relaxed by a learned potential and then loosely by DFT, which in a few left the potential's cell as it was.", "The states at the Fermi level are averaged over about 0.1 eV.", "A label such as Ca1 counts that element's sites, in the structure's order.", "The formation energy is relative to fcc Ca and diamond Si."], "structure": {"cell": {"a": 10.653, "b": 4.576, "c": 9.902, "beta": 111.62}, "sites": [["Ca", "2a", 0, 0, 0], ["Ca", "4i", 0.1025, 0, 0.3967], ["Ca", "4i", 0.2419, 0, 0.823], ["Si", "4i", 0.3953, 0, 0.3907], ["Si", "4i", 0.4517, 0, 0.1736]], "relaxed_in": "r²SCAN", "before_relaxation": {"source": "a calculated one from the Alexandria database", "space_group": "C2/m", "cell": {"a": 10.71, "b": 4.572, "c": 9.886, "beta": 111.53}, "sites": [["Ca", "2a", 0, 0, 0], ["Ca", "4i", 0.1034, 0, 0.396], ["Ca", "4i", 0.2425, 0, 0.8237], ["Si", "4i", 0.3954, 0, 0.3915], ["Si", "4i", 0.4522, 0, 0.1737]]}}, "values": {"formation_energy_eV_per_atom": -0.557, "energy_above_hull_meV_per_atom": 32, "cohesive_energy_eV_per_atom": 3.79, "band_gap_eV": 0.0, "states_at_fermi_level_per_eV_per_atom": 0.34, "unenhanced_sommerfeld_coefficient_mJ_per_K2_per_mol_of_atoms": 0.8, "density_g_per_cm3": 2.31, "volume_Å3_per_atom": 24.93, "magnetic_order": "none", "dimensions_of_bonding": 3, "is_polar": false, "nearest_neighbours_Å": {"Si–Si": 2.44, "Ca–Si": 3.02}, "neighbours": {"Ca1": "4 Si at 3.02 Å and 8 Ca (4 at 3.51, 2 at 3.61 and 2 at 3.67 Å)", "Ca2": "7 Si at 3.10 to 3.17 Å and 8 Ca at 3.50 to 3.92 Å", "Ca3": "6 Si (4 at 3.09, 1 at 3.25 and 1 at 3.37 Å) and 7 Ca (3 at 3.51, 1 at 3.61 and 3 at 3.92 Å)", "Si1": "2 Si at 2.44 and 2.47 Å (110° apart) and 7 Ca at 3.09 to 3.16 Å", "Si2": "1 Si at 2.44 Å and 8 Ca at 3.02 to 3.37 Å"}, "lowest_mixture_of_other_formulas": [{"formula": "CaSi", "space_group": "Cmcm", "share_of_atoms": 0.556, "formation_energy_eV_per_atom": -0.609, "structure_is_from": "the Materials Project"}, {"formula": "Ca5Si3", "space_group": "I4/mcm", "share_of_atoms": 0.444, "formation_energy_eV_per_atom": -0.564, "structure_is_from": "the Materials Project"}], "energy_above_that_mixture_meV_per_atom": 32}, "notes_on_the_results": {"notes": ["Another structure of this formula, one built by analogy with a form of Yb₅Si₄, in space group Pnma, lies 27 meV per atom above the crystal.", "The relaxed crystal is itself among the listed phases, one from Alexandria.", "No moments survive from a start with parallel spins."]}, "run_times": {"relaxation_and_ground_state": ["The learned potential PET-MAD, first guess at the structure, which DFT may not use (9 atoms): 20 s on 4 vCPUs (AMD EPYC).", "r²SCAN single point, 2 runs (9 atoms): 7 s (144 k-points, light settings) and 17 s (50 k-points, spin-polarised) on 4 vCPUs (AMD EPYC).", "r²SCAN single point, 2 runs (9 atoms): 6 s (144 k-points, spin-polarised, light settings) and 7 s (480 k-points) on 16 vCPUs (AMD EPYC).", "r²SCAN relaxation (9 atoms, 192 k-points, 4 steps): 8 s on 16 vCPUs (AMD EPYC).", "r²SCAN single point with band energies (9 atoms, 240 k-points, bands at 278 k-points): 12 s on 16 vCPUs (AMD EPYC).", "Together these used 12 vCPU-minutes."]}}